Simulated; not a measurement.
{"formula": "C2H4AgN3S2", "space_group": "P2_1/c", "property": "Bader charges", "method": {"name": "r²SCAN+rVV10, with Bader's analysis of the density", "program": "our DFT code", "known_error": "In our tests on over 100 crystals, our DFT code's and VASP's mean charges of an element differed by 0.01 e in the median, and by about 0.3 e at most, in perchlorates, where our DFT code's match a calculation with all the electrons."}, "notes": ["Sites are numbered by element in the order of the structure's list, and are given only where an element's atoms differ by 0.05 e or more.", "A Bader charge is not an oxidation state: in a salt it's usually smaller, and in an alloy it also counts how the atoms share the space.", "Our own script averages the atoms' charges, and gives any maximum of the density on a bond between two like atoms of a non-metal or metalloid to those atoms.", "The remaining notes are on the crystal's structure and ground state.", "r²SCAN+rVV10 puts Cu's and Ag's filled d levels too high, so such a compound's gap is typically 0.6 to 1.1 eV too narrow, and can close."], "structure": {"cell": {"a": 4.264, "b": 16.613, "c": 9.066, "beta": 110.54}, "sites": [["Ag", "4e", 0.2259, 0.0691, 0.0201], ["C", "4e", 0.1044, 0.6676, 0.2187], ["C", "4e", 0.4257, 0.605, 0.7961], ["N", "4e", 0.1253, 0.2237, 0.339], ["N", "4e", 0.1999, 0.6231, 0.1203], ["N", "4e", 0.3962, 0.161, 0.6716], ["H", "4e", 0.079, 0.6288, 0.0026], ["H", "4e", 0.2041, 0.2411, 0.7669], ["H", "4e", 0.2457, 0.2282, 0.4571], ["H", "4e", 0.3664, 0.5779, 0.1615], ["S", "4e", 0.177, 0.526, 0.7575], ["S", "4e", 0.2705, 0.6543, 0.421]], "relaxed_in": "r²SCAN+rVV10", "starting_structure": "a measured one from the Crystallography Open Database"}, "values": {"mean_charges_e": {"Ag": 0.42, "C": 0.83, "N": -1.33, "H": 0.48, "S": -0.01}, "charges_of_unlike_sites_e": {"C1": 1.09, "C2": 0.57, "N1": -1.32, "N2": -1.3, "N3": -1.38, "S1": 0.15, "S2": -0.17}, "mean_basin_volumes_Å3": {"Ag": 20.7, "C": 8.5, "N": 17.0, "H": 2.9, "S": 25.1}}, "ground_state": {"method": "r²SCAN+rVV10", "program": "our DFT code", "energy_above_hull_meV_per_atom": 89, "magnetic_order": "none"}, "run_times": {"this_property": ["Our DFT code, r²SCAN+rVV10 single point with Bader charges (48 atoms, 72 k-points): 37 s on 16 vCPUs (AMD EPYC)."]}}